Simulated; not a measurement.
{"formula": "Al3B28", "space_group": "P1", "property": "relaxed structure and formation energy", "method": {"name": "r²SCAN", "program": "dft", "known_error": "On alloys and other crystals with few anions or none in our tests, it missed measured formation enthalpies by 0.05 eV per atom and volumes by 1.5% on average. Its competing phases and elements may have used one too. Put on one zero, their energies agreed within 0.13 meV per atom in nine of ten, but about one magnetic run in fifty ended in another state."}, "notes": ["A learned potential took the relaxation's first steps, and DFT finished it. No distortion of lower symmetry was looked for, except any that an order of spins or orbitals brings, so the crystal may be unstable against one.", "The hull is built from a list of measured and predicted phases of these elements, in the same method. Most of those were relaxed by a learned potential and then loosely by DFT, which in a few left the potential's cell as it was.", "A label such as Al1 counts that element's sites, in the structure's order.", "The formation energy is relative to fcc Al and α-rhombohedral B.", "Our list of phases has no other structure of this formula, so none was compared."], "caution": "Some of these results are doubtful; see the notes after them.", "structure": {"cell": {"a": 7.144, "b": 7.175, "c": 10.948, "alpha": 102.39, "beta": 101.41, "gamma": 111.56}, "sites": [["Al", "1a", 0, 0, 0], ["Al", "1a", 0.0071, 0.2668, 0.2661], ["Al", "1a", 0.0448, 0.5651, 0.5247], ["Al", "1a", 0.3781, 0.325, 0.9504], ["Al", "1a", 0.4175, 0.7409, 0.3389], ["Al", "1a", 0.6713, 0.3704, 0.6961], ["B", "1a", -0.0078, 0.4765, 0.6863], ["B", "1a", -0.0104, 0.7412, 0.0959], ["B", "1a", -0.0095, 0.9742, 0.1846], ["B", "1a", -0.0005, 0.4997, 0.8486], ["B", "1a", 0.0556, 0.3247, 0.9269], ["B", "1a", 0.0546, 0.5702, 0.1744], ["B", "1a", 0.0593, 0.8249, 0.4281], ["B", "1a", 0.0616, 0.0885, 0.8357], ["B", "1a", 0.0614, 0.0725, 0.6764], ["B", "1a", 0.0614, 0.5907, 0.3374], ["B", "1a", 0.1123, 0.2455, 0.4693], ["B", "1a", 0.1158, 0.7521, 0.9662], ["B", "1a", 0.2177, 0.9757, 0.5956], ["B", "1a", 0.2202, 0.4813, 0.0952], ["B", "1a", 0.2537, -0.0098, 0.9328], ["B", "1a", 0.252, 0.0835, 0.4635], ["B", "1a", 0.2552, 0.2412, 0.6203], ["B", "1a", 0.252, 0.746, 0.1225], ["B", "1a", 0.2574, 0.5909, 0.9666], ["B", "1a", 0.2586, 0.4932, 0.4355], ["B", "1a", 0.2636, 0.1523, 0.218], ["B", "1a", 0.2638, 0.6538, 0.7227], ["B", "1a", 0.3833, 0.8926, 0.6786], ["B", "1a", 0.3884, 0.3955, 0.1796], ["B", "1a", 0.3974, 0.9034, 0.8453], ["B", "1a", 0.4003, 0.3965, 0.3463], ["B", "1a", 0.3984, 0.1505, 0.0989], ["B", "1a", 0.402, 0.6559, 0.5993], ["B", "1a", 0.4214, 0.1634, 0.3721], ["B", "1a", 0.4244, 0.5108, 0.7139], ["B", "1a", 0.422, 0.0076, 0.2159], ["B", "1a", 0.4272, 0.6642, 0.8718], ["B", "1a", 0.6242, 0.056, 0.8059], ["B", "1a", 0.6274, 0.5558, 0.3088], ["B", "1a", 0.6245, 0.903, 0.6497], ["B", "1a", 0.6266, 0.3989, 0.152], ["B", "1a", 0.6472, 0.9134, 0.9249], ["B", "1a", 0.6472, 0.1607, 0.177], ["B", "1a", 0.6499, 0.4084, 0.4269], ["B", "1a", 0.6539, 0.6726, 0.6759], ["B", "1a", 0.6602, 0.1678, 0.3449], ["B", "1a", 0.6672, 0.6763, 0.8433], ["B", "1a", 0.7829, 0.4103, 0.3056], ["B", "1a", 0.7868, 0.9178, 0.8014], ["B", "1a", 0.7922, 0.0753, 0.0856], ["B", "1a", 0.7916, 0.4759, 0.0544], ["B", "1a", 0.7958, 0.8213, 0.4027], ["B", "1a", 0.7947, 0.5767, 0.5875], ["B", "1a", 0.7968, 0.98, 0.5595], ["B", "1a", 0.7973, 0.3219, 0.8994], ["B", "1a", 0.8275, 0.0853, 0.4279], ["B", "1a", 0.8342, 0.59, 0.9268], ["B", "1a", 0.9345, 0.8186, 0.5573], ["B", "1a", 0.9379, 0.3167, 0.0555], ["B", "1a", 0.9859, -0.0106, 0.346], ["B", "1a", 0.9875, 0.2407, 0.5952]], "relaxed_in": "r²SCAN", "before_relaxation": {"source": "a guess, made by putting other elements into another crystal's structure, and relaxing or resizing it with learned potentials", "space_group": "P1", "cell": {"a": 7.152, "b": 7.166, "c": 10.941, "alpha": 102.27, "beta": 101.49, "gamma": 111.32}, "sites": [["Al", "1a", 0, 0, 0], ["Al", "1a", 0.0188, 0.2839, 0.2704], ["Al", "1a", 0.0652, 0.5974, 0.5347], ["Al", "1a", 0.3801, 0.3357, 0.9604], ["Al", "1a", 0.4449, 0.7949, 0.37], ["Al", "1a", 0.6908, 0.3975, 0.7098], ["B", "1a", 0.0022, 0.4931, 0.6903], ["B", "1a", 0.0017, 0.7566, 0.1009], ["B", "1a", 0.0043, 0.9908, 0.1895], ["B", "1a", 0.0107, 0.5164, 0.854], ["B", "1a", 0.0666, 0.3418, 0.9319], ["B", "1a", 0.0682, 0.5869, 0.1793], ["B", "1a", 0.0686, 0.8427, 0.4321], ["B", "1a", 0.0701, 0.1023, 0.8416], ["B", "1a", 0.0711, 0.0879, 0.6818], ["B", "1a", 0.0717, 0.6069, 0.3423], ["B", "1a", 0.1209, 0.2618, 0.4739], ["B", "1a", 0.1281, 0.7667, 0.9739], ["B", "1a", 0.227, 0.9922, 0.6], ["B", "1a", 0.2298, 0.4947, 0.0995], ["B", "1a", 0.2619, 0.0042, 0.9384], ["B", "1a", 0.2615, 0.1004, 0.4682], ["B", "1a", 0.2635, 0.2568, 0.6246], ["B", "1a", 0.2637, 0.7596, 0.1285], ["B", "1a", 0.2668, 0.6066, 0.9706], ["B", "1a", 0.2681, 0.5095, 0.4404], ["B", "1a", 0.276, 0.1683, 0.2241], ["B", "1a", 0.2766, 0.6703, 0.7281], ["B", "1a", 0.3941, 0.9098, 0.6835], ["B", "1a", 0.3971, 0.4096, 0.1835], ["B", "1a", 0.4081, 0.9184, 0.8508], ["B", "1a", 0.4115, 0.4159, 0.3505], ["B", "1a", 0.4118, 0.1664, 0.1051], ["B", "1a", 0.4141, 0.6728, 0.6043], ["B", "1a", 0.4331, 0.1789, 0.3774], ["B", "1a", 0.4341, 0.5245, 0.7177], ["B", "1a", 0.4353, 0.0229, 0.2217], ["B", "1a", 0.4378, 0.6805, 0.877], ["B", "1a", 0.6334, 0.0728, 0.8097], ["B", "1a", 0.6349, 0.572, 0.3133], ["B", "1a", 0.6358, 0.9179, 0.6541], ["B", "1a", 0.6366, 0.4152, 0.1566], ["B", "1a", 0.658, 0.9297, 0.9288], ["B", "1a", 0.66, 0.1779, 0.1825], ["B", "1a", 0.6597, 0.4248, 0.4313], ["B", "1a", 0.6647, 0.6881, 0.6809], ["B", "1a", 0.6726, 0.1869, 0.3504], ["B", "1a", 0.6763, 0.6902, 0.8477], ["B", "1a", 0.7923, 0.4275, 0.3103], ["B", "1a", 0.7946, 0.9331, 0.8061], ["B", "1a", 0.804, 0.0919, 0.09], ["B", "1a", 0.8045, 0.4942, 0.0602], ["B", "1a", 0.8052, 0.8391, 0.4055], ["B", "1a", 0.8058, 0.5909, 0.5923], ["B", "1a", 0.8069, 0.9956, 0.5634], ["B", "1a", 0.8087, 0.3377, 0.9055], ["B", "1a", 0.8394, 0.1045, 0.433], ["B", "1a", 0.8449, 0.6063, 0.9321], ["B", "1a", 0.9444, 0.8358, 0.5618], ["B", "1a", 0.9471, 0.3323, 0.0602], ["B", "1a", 0.998, 0.0082, 0.3508], ["B", "1a", 0.9991, 0.2572, 0.6002]]}}, "values": {"formation_energy_eV_per_atom": -0.038, "energy_above_hull_meV_per_atom": 0, "cohesive_energy_eV_per_atom": 5.98, "band_gap_eV": 0.0, "states_at_fermi_level_per_eV_per_atom": 0.04, "unenhanced_sommerfeld_coefficient_mJ_per_K2_per_mol_of_atoms": 0.08, "density_g_per_cm3": 2.62, "volume_Å3_per_atom": 7.83, "magnetic_order": "none", "kind_of_order_is_decided_in_this_method": false, "dimensions_of_bonding": 3, "is_polar": true, "nearest_neighbours_Å": {"B–B": 1.7, "Al–B": 2.05}, "neighbours": {"Al1 and Al3": "14 B at 2.06 to 2.60 Å [2 more B at 3.04 to 3.05 Å]", "Al2": "12 B at 2.05 to 2.53 Å [2 more B at 2.67 to 2.69 Å]", "Al4 and Al6": "10 B at 2.14 to 2.72 Å [2 more B at 3.00 to 3.06 Å]", "Al5": "14 B at 2.32 to 2.96 Å [2 more B at 3.06 to 3.12 Å]", "B1, B3, B45 and B48": "4 B (3 at 1.74 to 1.81 and 1 at 2.04 to 2.05 Å) and 2 Al at 2.05 to 2.17 Å", "B2, B4, B7, B12, B18, B19, B22, B28, B30, B34, B36, B37, B38, B40, B44, B47, B50, B53 and B55": "6 B at 1.74 to 1.86 Å and 1 Al at 2.21 to 2.46 Å", "B5 and B27": "6 B at 1.77 to 1.82 Å and 2 Al (1 at 2.27 and 1 at 2.54 Å)", "B6, B11, B14, B21, B24, B26, B42, B43, B52 and B54": "6 B at 1.73 to 1.86 Å and 2 Al at 2.26 to 2.65 Å", "B8 and B15": "4 B at 1.72 to 1.99 Å and 2 Al at 2.10 to 2.18 Å", "B9, B16, B25, B29 and B35": "6 B at 1.72 to 1.88 Å", "B10 and B20": "4 B at 1.75 to 2.02 Å and 3 Al at 2.12 to 2.37 Å", "B13, B17, B23, B31, B32, B33, B39 and B56": "6 B at 1.70 to 1.88 Å and 1 Al at 2.52 to 2.72 Å", "B41 and B51": "6 B at 1.71 to 1.83 Å and 2 Al at 2.67 to 2.89 Å", "B46 and B49": "6 B at 1.73 to 1.85 Å and 1 Al at 2.64 to 2.89 Å"}, "shortest_distances_of_other_pairs_Å": {"Al–Al": 3.06}, "lowest_mixture_of_other_formulas": [{"formula": "B", "share_of_atoms": 0.693}, {"formula": "Al23B50", "space_group": "P-1", "share_of_atoms": 0.307, "formation_energy_eV_per_atom": -0.065, "structure_is_from": "the Materials Project"}], "energy_above_that_mixture_meV_per_atom": -18}, "notes_on_the_results": {"notes": ["The states at the Fermi level are averaged over about 0.1 eV. Its bands overlap so little that this average may be what gives it most of them, so they and the Sommerfeld coefficient are only rough.", "The crystal's relaxation moved far from the starting structure.", "Without a learned potential's first steps, DFT ends in a similar structure, which isn't clearly lower.", "The relaxed crystal is itself among the listed phases, one built by analogy with a form of MgAl₂B₂₈.", "This is the lowest state found from three collinear starts. With the two compared states relaxed and with the full k-points, this state lies 15.2 meV per magnetic atom below the state with weak moments. The atoms that count as magnetic here are 1/6 of the Al.", "Without a learned potential's first steps, moments of up to 0.13 μB survive, but gain under 1 meV per atom.", "It has no gap, as the valence and conduction bands overlap, by at least 0.08 eV.", "Its bands, in r²SCAN, touch or overlap only slightly, and that functional can close a real gap."]}, "run_times": {"relaxation_and_ground_state": ["The learned potential PET-MAD, first guess at the structure, which DFT may not use (62 atoms): 14 s on 4 vCPUs (Intel Xeon).", "r²SCAN single point, 22 runs: from 28 s (62 atoms, 75 k-points, light settings) to 4.4 min (62 atoms, 192 k-points, spin-polarised) on 16 vCPUs (AMD EPYC), summing to 32 min.", "r²SCAN relaxation, 5 runs (62 atoms): from 86 s (100 k-points, 7 steps) to 4.7 min (100 k-points, spin-polarised, 8 steps) on 16 vCPUs (AMD EPYC), summing to 14 min.", "r²SCAN single point with band energies, 3 runs (62 atoms, 120 k-points): from 51 s (bands at 15 k-points) to 2.5 min (bands at 292 k-points) on 16 vCPUs (AMD EPYC), summing to 4.7 min.", "Together these used 14 vCPU-hours."]}}